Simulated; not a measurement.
{"formula": "Ca2Cu15Ag2", "space_group": "R-3m", "property": "relaxed structure and formation energy", "method": {"name": "r²SCAN", "program": "dft", "known_error": "On alloys and other crystals with few anions or none in our tests, it missed measured formation enthalpies by 0.05 eV per atom and volumes by 1.5% on average. Its competing phases and elements may have used any of our builds. Put on one zero, their energies agreed within 0.13 meV per atom in nine of ten, but about one magnetic run in fifty ended in another state."}, "notes": ["A learned potential took the relaxation's first steps, and DFT finished it. No distortion of lower symmetry was looked for, except any that an order of spins or orbitals brings, so the crystal may be unstable against one.", "The hull is built from a list of measured and predicted phases of these elements, in the same method. Most of those were relaxed by a learned potential and then loosely by DFT, which in a few left the potential's cell as it was.", "In our tests the cohesive energies of 22 transition metals missed by 0.4 eV per atom on average, and a compound carries its elements' errors in proportion.", "The states at the Fermi level are averaged over about 0.1 eV.", "A label such as Cu1 counts that element's sites, in the structure's order.", "The formation energy is relative to fcc Ca, fcc Cu and fcc Ag.", "Our list of phases has no other structure of this formula, so none was compared."], "values": {"formation_energy_eV_per_atom": -0.048, "energy_above_hull_meV_per_atom": 33, "cohesive_energy_eV_per_atom": 3.64, "band_gap_eV": 0.0, "states_at_fermi_level_per_eV_per_atom": 0.3, "unenhanced_sommerfeld_coefficient_mJ_per_K2_per_mol_of_atoms": 0.71, "density_g_per_cm3": 7.74, "volume_Å3_per_atom": 14.1, "magnetic_order": "none", "dimensions_of_bonding": 3, "is_polar": false, "nearest_neighbours_Å": {"Cu–Cu": 2.46, "Ag–Ag": 2.61, "Ca–Ag": 3.0}, "neighbours": {"Ca": "1 Ag at 3.00 Å and 18 Cu at 3.04 to 3.35 Å", "Cu1": "8 Cu (4 at 2.46 and 4 at 2.51 Å), 2 Ag at 2.61 Å and 2 Ca at 3.35 Å [icosahedron]", "Cu2": "8 Cu at 2.46 to 2.60 Å, 2 Ag at 2.91 Å and 2 Ca at 3.04 Å", "Cu3": "8 Cu at 2.49 to 2.59 Å, 1 Ag at 2.67 Å and 3 Ca (1 at 3.04, 1 at 3.21 and 1 at 3.27 Å) [distorted icosahedron]", "Ag": "1 Ag at 2.61 Å, 12 Cu (3 at 2.61, 3 at 2.67 and 6 at 2.91 Å) and 1 Ca at 3.00 Å"}, "shortest_distances_of_other_pairs_Å": {"Ca–Ca": 3.8}, "lowest_mixture_of_other_formulas": [{"formula": "CaCu5", "space_group": "P6/mmm", "share_of_atoms": 0.451, "formation_energy_eV_per_atom": -0.115, "structure_is_from": "the Materials Project"}, {"formula": "Cu", "share_of_atoms": 0.413}, {"formula": "Ca2Ag7", "space_group": "Cmcm", "share_of_atoms": 0.135, "formation_energy_eV_per_atom": -0.218, "structure_is_from": "the Materials Project"}], "energy_above_that_mixture_meV_per_atom": 33}, "structure": {"cell": {"a": 8.646, "c": 12.411}, "sites": [["Ca", "6c", 0, 0, 0.347], ["Cu", "9d", 0.5, 0, 0.5], ["Cu", "18f", 0.3009, 0, 0], ["Cu", "18h", 0.1656, 0.8344, 0.489], ["Ag", "6c", 0, 0, 0.1051]], "relaxed_in": "r²SCAN", "before_relaxation": {"source": "a calculated one from the Alexandria database", "space_group": "R-3m", "cell": {"a": 8.737, "c": 12.647}, "sites": [["Ca", "6c", 0, 0, 0.3462], ["Cu", "9d", 0.5, 0, 0.5], ["Cu", "18f", 0.3009, 0, 0], ["Cu", "18h", 0.1651, 0.8349, 0.4884], ["Ag", "6c", 0, 0, 0.1049]]}}, "notes_on_the_results": {"notes": ["No lower state came from starting with parallel spins."]}, "run_times": {"relaxation_and_ground_state": ["The learned potential PET-MAD, first guess at the structure, which DFT may not use (19 atoms): 20 s on 4 vCPUs (AMD EPYC).", "r²SCAN single point, 4 runs (19 atoms): from 28 s to 53 s (both of those: 112 k-points, spin-polarised, light settings) on 4 vCPUs (Intel Xeon), summing to 2.6 min.", "r²SCAN single point (19 atoms, 400 k-points): 22 s on 16 vCPUs (Intel Xeon).", "r²SCAN relaxation, 2 runs (19 atoms, 4 steps): 19 s (175 k-points) and 24 s (400 k-points) on 16 vCPUs (Intel Xeon).", "r²SCAN single point with band energies (19 atoms, 175 k-points, bands at 98 k-points): 32 s on 16 vCPUs (Intel Xeon).", "Together these used 38 vCPU-minutes."]}}